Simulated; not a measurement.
{"subject": "Diffusion of one Si adatom on Si(111), with one Cl on each top Si atom", "series": ["Adatoms on Si(111), with one Cl on each top Si atom, in which the adatom changes"], "substrate": "The cell has Cl₉H₉Si₅₄ and one adatom, in 11.53 × 11.53 Å at 120°, and is 26.1 Å high. The slab was cut from the bulk crystal, with 3 bilayers and an H-capped back. The lowest bilayer and its H are held. Its lattice constants are r²SCAN+rVV10's. The clean slab was relaxed in each semilocal method, also from one random shake, which found nothing lower by over 0.02 eV.", "method": {"r²SCAN+rVV10": "Plane-wave PAW in the DFT code, with a cutoff of 510 eV (the middle of a smooth one), 2 × 2 k-points centred on Γ, Gaussian smearing of 0.01 eV extrapolated to zero, and a dipole correction. Spin is collinear, with a free moment. Each site and saddle is converged to 0.03 eV/Å on DFT's own forces, and each saddle's DFT curvature along its path is negative or nearly zero, unless a doubt says otherwise. Forces had an SCF tolerance of 1e-6 eV an atom, which is looser than the default. Each energy had the default, and the program's search for lower electronic states.", "rev-vdW-DF2": "Converged in the same way in the same cell, with a cutoff of 510 eV. Its points began at r²SCAN+rVV10's, and it had no search of its own for other sites or paths.", "PBEsol": "Converged in the same way in the same cell, with a cutoff of 510 eV. Its points began at r²SCAN+rVV10's, and it had no search of its own for other sites or paths.", "HSE06+D3(BJ)": "Single points on r²SCAN+rVV10's structures, at 510 eV, with the search for lower electronic states. D3 has its published weights, under which its coefficients can jump along a path, so the barriers are HSE06's without it. Only each route's highest saddle was repeated.", "search": "The learned potential PET-MAD-S v1.6.0 and then PET-OMat-S v1.0.0, corrected to this case's 117 r²SCAN+rVV10 points, proposed the structures. From 8 unlike places it found 1 site and traced 1 path between sites. Exchange with the surface's atoms isn't covered. Every energy here is DFT's, but which sites a saddle joins, and the stability of each point in other directions, rest on that corrected potential. Two uncorrected potentials also relaxed starts on and between the surface's caps. DFT tried 4 proposals of theirs, which gave no site under the lowest until then. Further rounds let routes stop at minima beneath the surface that lie above the lowest site, but DFT converged no lower route, so the sites and routes are the earlier rounds'.", "left_out": "The energies have no zero-point or thermal part, and no spin–orbit coupling. The cell is neutral, and the surface has no defects but those named."}, "known_errors": ["Against 87 measured barriers on flat faces, mostly of metals, r²SCAN+rVV10's median error is 26% (0.08 eV), more often too high than too low, which misses our mark of 20%. Between cases that share an adatom or a substrate and differ by over 0.1 eV, it has the right order in 169 of 186 pairs, with a mean error of 47% of the mean difference. The measurements have errors too, and those of different laboratories sometimes differ severalfold. Only 9 of them aren't on metals (Ge(001), Si(001), TiO2(110), graphene), and there the median error is 31% (0.09 eV), or 26% in PBEsol.", "Against 26 measured adsorption energies of metal atoms, nearly all on metals, r²SCAN+rVV10's median error is 26% (0.53 eV; always guessing the measured median gives 15%), and it binds too strongly in 21. That misses our mark of 10%.", "A harder search from other starts, begun on another potential, was made for 19 random cases of this sort (4 slower ones, on the less symmetric faces above all, had not ended, and may do worse). It changed 1 of 18 barriers by over 0.03 eV (+0.12 eV), and 3 more had a value in only one of the searches. Rearranged structures are only met by chance, and it met one over 0.1 eV below the usual search's lowest in 4 of those cases. In one its lowest site was 0.1 eV (3%) lower.", "Thicker or wider slabs of this sort weren't tried with an adatom."], "meanings": "An adsorption energy is from the clean slab and the free atom, and is negative where the atom binds. A barrier for hopping is the highest saddle on the lowest route that was found from the adatom's lowest site to a copy of it, less that site's energy. A structure counts as rearranged, and not as a site, if an atom of the slab has left its place, or if the adatom lies over 2 Å below where it would touch the slab from above (by covalent radii). The capping Cl isn't counted in that height, so a site may lie between the caps or under them. At a site no such Cl has come off the slab.", "doubts": ["Some of these results are doubtful; see the notes after them."], "energies_eV": {"adsorption energy": {"r²SCAN+rVV10": -0.967, "rev-vdW-DF2": -1.324, "PBEsol": -1.702, "HSE06+D3(BJ)": -1.226}, "adsorption energy in the rearranged structure": {"r²SCAN+rVV10": -2.791}}, "not_found": ["r²SCAN+rVV10 has no barrier for hopping in the easiest direction, as the paths that were tried lead down into a rearranged structure."], "agreement_between_methods": ["The adsorption energy spans 0.735 eV among these 4 methods, or 56% of their mean size.", "They agree on the sign of each energy that more than one of them gives."], "sites_and_saddles_in_r²SCAN+rVV10": {"lowest site": {"nearest_neighbours_A": "1 Si at 2.57, 2 Cl at 2.59, 1 Cl at 2.60", "height_over_the_clean_slab's_outermost_atom_A": 0.45, "most_displaced_atom_of_the_slab": "Si, by 0.71 Å", "adatom's_Hirshfeld_moment_muB": 0.0, "highest_filled_and_lowest_empty_level_at_the_sampled_k_points_from_the_vacuum_eV": {"r²SCAN+rVV10": [-5.01, -4.33], "HSE06+D3(BJ)": [-5.22, -4.22]}, "atoms_around_the_adatom_A": "Si 0.00 0.00 0.00; Si 0.00 0.00 -2.57; Cl 2.22 -1.28 -0.37; Cl 0.00 2.57 -0.37; Cl -2.23 -1.29 -0.37; Si 0.00 2.31 -2.51; Si 2.00 -1.16 -2.51; Si -2.00 -1.16 -2.51"}, "rearranged structure": {"energy_over_the_lowest_site_eV": -1.825, "nearest_neighbours_A": "1 Cl at 2.07, 1 Si at 2.50", "height_over_the_clean_slab's_outermost_atom_A": 0.54, "most_displaced_atom_of_the_slab": "Cl, by 1.92 Å, with its neighbours 1 Si at 2.07 Å", "adatom's_Bader_charge_e": 1.03, "adatom's_Hirshfeld_moment_muB": 0.0, "highest_filled_and_lowest_empty_level_at_the_sampled_k_points_from_the_vacuum_eV": {"r²SCAN+rVV10": [-5.79, -4.59]}, "atoms_around_the_adatom_A": "Si 0.00 0.00 0.00; Cl 0.42 -1.74 1.03; Si 0.23 -0.63 -2.41; Cl -1.77 2.82 -0.58; Cl 2.13 2.65 -0.55; Cl -3.38 -0.61 -0.54; Si -1.62 0.48 -3.38; Si 2.11 0.46 -3.36; Cl 4.00 -0.64 -0.54; Si -1.70 2.72 -2.65"}}, "clean_surface": {"band_edges_on_a_Γ_centred_3x3_mesh_from_the_vacuum_eV": {"r²SCAN+rVV10": [-5.93, -4.74], "HSE06+D3(BJ)": [-6.26, -4.64]}, "the_same_at_the_k_points_of_the_adatom's_runs,_which_can_miss_the_edges": {"r²SCAN+rVV10": [-5.93, -4.74], "HSE06+D3(BJ)": [-6.26, -4.64]}}, "free_atom": {"moment_muB": {"r²SCAN+rVV10": 2.0, "rev-vdW-DF2": 2.0, "PBEsol": 2.0, "HSE06+D3(BJ)": 2.0}}, "notes_on_the_results": {"doubts": ["The search met a structure in which the atom has gone beneath the surface, or displaced or reacted with its atoms, and which is 1.82 eV lower in r²SCAN+rVV10. So any barriers are those of a metastable adatom, and the barrier to that structure, which wasn't calculated, may be lower.", "For the lowest site, the program warned in HSE06+D3(BJ) that D3's coefficients switch near this geometry, which affects the adsorption energy."]}, "run_times": ["r²SCAN+rVV10 relaxation of a clean slab (72 atoms): 63 s on 16 vCPUs (AMD EPYC).", "search for sites and paths on the learned potential PET-MAD-S v1.6.0 (73 atoms): 168 s on 8 vCPUs (AMD EPYC).", "r²SCAN+rVV10 single points that steer the search in the DFT code, 21 runs (73 atoms): 42 to 501 s each on 16 vCPUs (AMD EPYC, Intel Xeon).", "search for sites and paths on the learned potential PET-OMat-S v1.0.0, corrected to the DFT points so far, 9 runs (73 atoms): 325 to 951 s each on 8 vCPUs (AMD EPYC, Intel Xeon).", "r²SCAN+rVV10 points that settle a minimum, and its search for lower states, in the DFT code, 5 runs (73 atoms): 131 to 402 s each on 16 vCPUs (AMD EPYC, Intel Xeon).", "r²SCAN+rVV10 points that settle a saddle, and its search for lower states, in the DFT code, 10 runs (73 atoms): 123 to 1,264 s each on 16 vCPUs (AMD EPYC, Intel Xeon).", "search for sites between the caps, on the learned potential PET-MAD-S v1.6.0 (73 atoms): 52 s on 16 vCPUs (AMD EPYC).", "search for sites between the caps, on the learned potential PET-OMat-S v1.0.0 (73 atoms): 55 s on 16 vCPUs (AMD EPYC).", "r²SCAN+rVV10 single point of a clean slab, with the search for lower states, in the DFT code (72 atoms): 93 s on 16 vCPUs (AMD EPYC).", "r²SCAN+rVV10 states of a free atom in the DFT code (1 atoms): 153 s on 8 vCPUs (AMD EPYC).", "r²SCAN+rVV10 single point of a clean slab, for its band edges, in the DFT code (72 atoms): 9 s on one H200.", "rev-vdW-DF2 relaxation of a clean slab, 2 runs (72 atoms): 29 to 135 s each on 16 vCPUs (AMD EPYC).", "rev-vdW-DF2 single point of a clean slab, with the search for lower states, in the DFT code (72 atoms): 70 s on 16 vCPUs (AMD EPYC).", "rev-vdW-DF2 states of a free atom in the DFT code (1 atoms): 146 s on 8 vCPUs (AMD EPYC).", "rev-vdW-DF2 points that settle a minimum, and its search for lower states, in the DFT code (73 atoms): 119 s on 16 vCPUs (AMD EPYC).", "PBEsol relaxation of a clean slab, 2 runs (72 atoms): 15 to 85 s each on 16 vCPUs (AMD EPYC).", "PBEsol single point of a clean slab, with the search for lower states, in the DFT code (72 atoms): 77 s on 16 vCPUs (AMD EPYC).", "PBEsol states of a free atom in the DFT code (1 atoms): 57 s on 8 vCPUs (AMD EPYC).", "PBEsol points that settle a minimum, and its search for lower states, in the DFT code (73 atoms): 161 s on 16 vCPUs (Intel Xeon).", "HSE06+D3(BJ) single point of a clean slab, with the search for lower states, in the DFT code (72 atoms): 25 s on one H200.", "HSE06+D3(BJ) states of a free atom in the DFT code (1 atoms): 137 s on 8 vCPUs (AMD EPYC).", "HSE06+D3(BJ) single point of a clean slab, for its band edges, in the DFT code (72 atoms): 11 s on one H200.", "HSE06+D3(BJ) single points, with the search for lower states, in the DFT code (73 atoms): 239 s on 32 vCPUs (AMD EPYC)."]}